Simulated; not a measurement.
{"formula": "AgCrSnSe3", "space_group": "Cmcm", "property": "magnetic ground state among collinear orders", "method": {"name": "r²SCAN", "program": "dft", "known_error": "On insulators without a U in our tests, it told rightly whether a magnet has a net moment or is an antiferromagnet in 124 of 135, missed measured ordered moments by 0.4 μB on average, and gave an order to 9 of 22 that really have none. Its competing phases and elements may have used any of our builds. Put on one zero, their energies agreed within 0.13 meV per atom in nine of ten, but about one magnetic run in fifty ended in another state."}, "notes": ["The moments are spins alone, and a site's is that within a sphere whose radius is about 0.4 of its atom's shortest bond.", "A label such as Se2 counts that element's sites, in the structure's order.", "The values with spin–orbit coupling rest on a further run, with no atom moved and the spins started along c. All the others leave it out."], "caution": "Some of these results are doubtful; see the notes after them.", "structure": {"cell": {"a": 3.771, "b": 14.63, "c": 10.288}, "sites": [["Ag", "4c", 0, 0.3225, 0.25], ["Cr", "4a", 0, 0, 0], ["Sn", "4c", 0, 0.6703, 0.25], ["Se", "4c", 0, 0.0372, 0.25], ["Se", "8f", 0, 0.3835, 0.0194]], "relaxed_in": "r²SCAN", "starting_structure": "a calculated one from the Open Quantum Materials Database"}, "values": {"magnetic_order": "antiferromagnetic", "kind_of_order_is_decided_in_this_method": true, "net_moment_μB_per_formula_unit": 0.0, "site_moments_μB": {"Cr": [2.94, -2.94], "Se2": [0.06, -0.06]}, "with_spin_orbit": {"sizes_of_spin_moments_μB": {"Cr": 2.94}}, "without_it_on_the_same_k_points": {"sizes_of_spin_moments_μB": {"Cr": 2.94}}, "list_of_orders": [{"order": "the ground state's order (spins opposed in none of the Cr–Cr pairs at 3.77 Å, all at 5.14 Å and all at 7.55 Å)", "energy_meV_per_magnetic_atom": -6.6}, {"order": "spins opposed in none of the Cr–Cr pairs at 3.77 Å, all at 5.14 Å and none at 7.55 Å", "energy_meV_per_magnetic_atom": -5.2}, {"order": "spins opposed in none of the Cr–Cr pairs at 3.77 Å, half at 5.14 Å and all at 7.55 Å", "energy_meV_per_magnetic_atom": -2.1}, {"order": "spins opposed in none of the Cr–Cr pairs at 3.77 Å, half at 5.14 Å and none at 7.55 Å", "energy_meV_per_magnetic_atom": -1.2}, {"order": "parallel spins", "energy_meV_per_magnetic_atom": 0}]}, "ground_state": {"method": "r²SCAN", "program": "dft", "energy_above_hull_meV_per_atom": 56}, "notes_on_the_results": {"notes": ["By their coarse meshes of k-points, the list's energies can be several meV off.", "Spins are parallel out to 3.77 Å, and opposed in all of the Cr–Cr pairs at 5.14 Å and in all at 6.38 Å. The spins form alternating (011) layers, 4.2 Å apart. The pairs that Se bridges at over 140° are Cr–Se–Cr at 5.14 Å (156°), all opposed.", "This is the lowest state found from 11 collinear starts. The list's distances and energies, per Cr, are from rougher runs with fewer k-points, on the structure relaxed from parallel spins. With the full k-points, and relaxed only where that promised a gain, this state lies 7.0 meV per Cr below parallel spins. Relaxing this order promised next to no gain, so its structure is the one to which the parallel start relaxed. The list leaves out further states, from +1.8 up. In the list, the state at 0 is a metal.", "Without a U, the gap in r²SCAN of a compound with moments on an open d shell can be several times too narrow."]}}